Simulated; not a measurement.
{"formula": "C9H16O4", "space_group": "C2/c", "property": "relaxed structure and formation energy", "method": {"name": "r²SCAN+rVV10", "program": "dft", "known_error": "On molecular and organic crystals with hydrogen in our tests, none with a Hubbard U, it put 14 formation energies 0.1 eV per atom below their measured enthalpies, and made volumes 5% too small, on average. Its competing phases and elements may have used any of our builds. Put on one zero, their energies agreed within 0.13 meV per atom in nine of ten, but about one magnetic run in fifty ended in another state."}, "notes": ["The hull is built from a list of measured and predicted phases of these elements, in the same method. Most of those were relaxed by a learned potential and then loosely by DFT, which in a few left the potential's cell as it was.", "The formation energy leaves out zero-point energy, which matters with so much hydrogen.", "The cohesive energy is relative to free atoms, and not to free molecules.", "An organic compound can lie far above the hull and still keep, since its bonds change only over high barriers.", "The groups are judged by their atoms' distances, and leave out bonds to metals.", "A label such as C1 counts that element's sites, in the structure's order.", "The formation energy is relative to graphite, H₂ molecules and O₂ molecules.", "Our list of phases has no other structure of this formula, so none was compared.", "In a crystal of molecules, the gap in r²SCAN+rVV10 was typically 35 to 45% narrower than by G₀W₀ in our tests."], "structure": {"cell": {"a": 22.566, "b": 4.595, "c": 9.306, "beta": 112.2}, "sites": [["C", "4e", 0, 0.1922, 0.25], ["C", "8f", 0.049, 0.0062, 0.2159], ["C", "8f", 0.0983, 0.1783, 0.1756], ["C", "8f", 0.1474, 0.0254, 0.6541], ["C", "8f", 0.1925, 0.108, 0.0898], ["H", "8f", 0.0246, 0.3366, 0.3487], ["H", "8f", 0.0239, 0.1428, 0.6198], ["H", "8f", 0.0737, 0.1339, 0.8161], ["H", "8f", 0.0746, 0.3046, 0.0694], ["H", "8f", 0.1223, 0.3362, 0.2674], ["H", "8f", 0.1237, 0.2023, 0.5734], ["H", "8f", 0.1756, 0.1356, 0.7621], ["H", "8f", 0.2296, 0.4659, 0.9429], ["O", "8f", 0.1817, 0.3382, 0.0166], ["O", "8f", 0.2435, 0.052, 0.6123]], "relaxed_in": "r²SCAN+rVV10", "before_relaxation": {"source": "a measured one from the Crystallography Open Database", "space_group": "C2/c", "cell": {"a": 22.637, "b": 4.714, "c": 9.616, "beta": 110.81}, "sites": [["C", "4e", 0, 0.186, 0.25], ["C", "8f", 0.0491, 0.0059, 0.2168], ["C", "8f", 0.098, 0.1727, 0.1747], ["C", "8f", 0.1477, 0.0224, 0.6555], ["C", "8f", 0.1923, 0.1079, 0.0901], ["H", "8f", 0.0218, 0.312, 0.333], ["H", "8f", 0.0269, 0.1252, 0.6343], ["H", "8f", 0.0714, 0.1109, 0.8055], ["H", "8f", 0.0767, 0.2767, 0.0807], ["H", "8f", 0.1186, 0.3136, 0.2533], ["H", "8f", 0.1259, 0.1829, 0.5913], ["H", "8f", 0.1729, 0.1018, 0.7541], ["H", "8f", 0.2313, 0.4628, 0.9383], ["O", "8f", 0.1813, 0.3288, 0.0189], ["O", "8f", 0.2434, 0.046, 0.6116]]}}, "values": {"formation_energy_eV_per_atom": -0.448, "energy_above_hull_meV_per_atom": 82, "cohesive_energy_eV_per_atom": 4.52, "band_gap_eV": 5.66, "gap_is_direct": false, "least_direct_gap_eV": 5.69, "density_g_per_cm3": 1.4, "volume_Å3_per_atom": 7.7, "magnetic_order": "none", "covalent_groups_of_non_metals_per_formula_unit": {"C9H16O4": 1}, "dimensions_of_bonding": 0, "is_polar": false, "nearest_neighbours_Å": {"H–O": 1.01, "C–H": 1.09, "C–O": 1.23}, "neighbours": {"C1, C2, C3 and C4": "2 H at 1.09 to 1.10 Å (104 to 106° apart) and 2 C at 1.49 to 1.52 Å (C–C–C 110 to 116°)", "C5": "2 O at 1.23 and 1.31 Å (123° apart) and 1 C at 1.49 Å", "H1, H2, H3, H4, H5, H6 and H7": "1 C at 1.09 to 1.10 Å", "H8": "1 O at 1.01 Å, facing 1 O at 1.60 Å (O–H···O 175°)", "O1": "1 C at 1.23 Å", "O2": "1 H at 1.01 Å and 1 C at 1.31 Å"}, "lowest_mixture_of_other_formulas": [{"formula": "H2O", "space_group": "R-3", "share_of_atoms": 0.414, "formation_energy_eV_per_atom": -1.067, "structure_is_from": "the Materials Project"}, {"formula": "CH4", "space_group": "I-43m", "share_of_atoms": 0.345, "formation_energy_eV_per_atom": -0.258, "structure_is_from": "the Materials Project"}, {"formula": "C", "share_of_atoms": 0.241}], "energy_above_that_mixture_meV_per_atom": 82}, "measured": ["Measured at 130 K: a = 22.637 Å, b = 4.714 Å, c = 9.616 Å and β = 110.81° (Journal of the American Chemical Society, 2000; COD 4116146). The relaxed volume is 6.9% smaller. In the measured cell, the relaxed fractional coordinates put every atom but H within 0.06 Å of its measured place, and every H within 0.19 Å. A measured place of H is often rough, above all where it was found with X-rays, which hardly see H and put it too near the atom that it is bonded to."], "notes_on_the_results": {"notes": ["DFT reaches this structure both by itself and after a learned potential has taken the relaxation's first steps. No distortion of lower symmetry was looked for, except any that an order of spins or orbitals brings, so the crystal may be unstable against one.", "Its volume ends 7% smaller than in the measured structure from which it began. The calculation leaves out thermal and zero-point expansion.", "The strongest bonds, judged by their lengths, form separate C₉H₁₆O₄ groups, and the shortest contact between those is H–O at 1.60 Å. Between atoms other than H it is O–O at 2.60 Å.", "No moments survive from a start with parallel spins.", "The band gap is indirect, from a point near k = (0, 0.5, 0) to a point near k = (1, 0.38, 0). At their nearest, the two edges' k-points lie 0.17 Å⁻¹ apart. The least direct gap lies at a point near k = (0, 0.44, 0). Here k is in the reciprocal axes of the conventional cell."]}, "run_times": {"relaxation_and_ground_state": ["The learned potential PET-MAD, first guess at the structure, which DFT may not use (58 atoms): 21 s on 4 vCPUs (Intel Xeon).", "r²SCAN+rVV10 single point, 2 runs (58 atoms, spin-polarised): 7 s (24 k-points) and 17 s (20 k-points) on 16 vCPUs (Intel Xeon).", "r²SCAN+rVV10 relaxation, 4 runs (58 atoms): from 9 s (24 k-points, 2 steps) to 31 s (20 k-points, 14 steps) on 16 vCPUs (Intel Xeon), summing to 73 s.", "r²SCAN+rVV10 single point with band energies, 2 runs (58 atoms, 24 k-points): 11 s (bands at 17 k-points) and 20 s (bands at 76 k-points) on 16 vCPUs (Intel Xeon).", "Together these used 36 vCPU-minutes."]}}